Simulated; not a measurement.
{"formula": "Y5Sc4Ga4", "space_group": "I4/m", "property": "relaxed structure and formation energy", "method": {"name": "r²SCAN", "program": "dft", "known_error": "On alloys and other crystals with few anions or none in our tests, it missed measured formation enthalpies by 0.05 eV per atom and volumes by 1.5% on average. Its competing phases and elements may have used any of our builds. Put on one zero, their energies agreed within 0.13 meV per atom in nine of ten, but about one magnetic run in fifty ended in another state."}, "notes": ["A learned potential took the relaxation's first steps, and DFT finished it. No distortion of lower symmetry was looked for, except any that an order of spins or orbitals brings, so the crystal may be unstable against one.", "The hull is built from a list of measured and predicted phases of these elements, in the same method. Most of those were relaxed by a learned potential and then loosely by DFT, which in a few left the potential's cell as it was.", "In our tests the cohesive energies of 22 transition metals missed by 0.4 eV per atom on average, and a compound carries its elements' errors in proportion.", "The states at the Fermi level are averaged over about 0.1 eV.", "A label such as Y1 counts that element's sites, in the structure's order.", "The formation energy is relative to hcp Y (ferromagnetic in r²SCAN, unlike the real metal; the moments lower that metal by about 40 meV per Y atom), hcp Sc (ferromagnetic in r²SCAN, unlike the real metal; the moments lower that metal by about 40 meV per Sc atom) and α-Ga.", "Our list of phases has no other structure of this formula, so none was compared."], "caution": "Some of these results are doubtful; see the notes after them.", "values": {"formation_energy_eV_per_atom": -0.482, "energy_above_hull_meV_per_atom": 49, "cohesive_energy_eV_per_atom": 4.18, "band_gap_eV": 0.0, "states_at_fermi_level_per_eV_per_atom": 0.72, "unenhanced_sommerfeld_coefficient_mJ_per_K2_per_mol_of_atoms": 1.69, "density_g_per_cm3": 4.69, "volume_Å3_per_atom": 24.6, "magnetic_order": "ferrimagnetic", "kind_of_order_is_decided_in_this_method": false, "net_moment_μB_per_formula_unit": 0.18, "dimensions_of_bonding": 3, "is_polar": false, "nearest_neighbours_Å": {"Sc–Ga": 2.87, "Y–Ga": 3.07}, "neighbours": {"Y1": "4 Ga at 3.07 Å and 8 Y at 3.55 Å [cuboctahedron]", "Y2": "5 Ga (2 at 3.10, 1 at 3.18 and 2 at 3.27 Å), 4 Sc (1 at 3.42, 2 at 3.45 and 1 at 3.53 Å) and 2 Y at 3.55 Å", "Sc": "3 Ga (2 at 2.87 and 1 at 2.88 Å), 5 Sc at 3.19 Å and 4 Y (1 at 3.42, 2 at 3.45 and 1 at 3.53 Å)", "Ga": "3 Sc (2 at 2.87 and 1 at 2.88 Å) and 6 Y at 3.07 to 3.27 Å"}, "lowest_mixture_of_other_formulas": [{"formula": "YScGa", "space_group": "Pnma", "share_of_atoms": 0.923, "formation_energy_eV_per_atom": -0.575, "structure_is_by_analogy": true}, {"formula": "Y", "share_of_atoms": 0.077}], "energy_above_that_mixture_meV_per_atom": 49}, "structure": {"cell": {"a": 11.898, "c": 4.518}, "sites": [["Y", "2a", 0, 0, 0], ["Y", "8h", 0.3041, 0.3793, 0], ["Sc", "8h", 0.1035, 0.5852, 0], ["Ga", "8h", 0.0716, 0.248, 0]], "relaxed_in": "r²SCAN", "before_relaxation": {"source": "a calculated one from the Alexandria database", "space_group": "I4/m", "cell": {"a": 11.826, "c": 4.572}, "sites": [["Y", "2a", 0, 0, 0], ["Y", "8h", 0.3042, 0.3812, 0], ["Sc", "8h", 0.1015, 0.5872, 0], ["Ga", "8h", 0.0758, 0.2469, 0]]}}, "notes_on_the_results": {"notes": ["The relaxed crystal is itself among the listed phases, one from Alexandria.", "The magnetic order is undecided, since the lowest states are too close to rank with confidence. DFT often gives a metal weak moments that the real one lacks, so this one's may not be real."]}, "run_times": {"relaxation_and_ground_state": ["The learned potential PET-MAD, first guess at the structure, which DFT may not use (13 atoms): 11 s on 4 vCPUs (Intel Xeon).", "r²SCAN single point, 4 runs (13 atoms): from 29 s (45 k-points, spin-polarised) to 87 s (192 k-points, spin-polarised, light settings) on 4 vCPUs, summing to 4.3 min.", "r²SCAN single point, 3 runs (spin-polarised, light settings): from 13 s (13 atoms, 160 k-points) to 67 s (26 atoms, 80 k-points) on 16 vCPUs (AMD EPYC), summing to 2.2 min.", "r²SCAN single point (26 atoms, 96 k-points, spin-polarised, light settings): 14 s on one H100 GPU.", "r²SCAN relaxation, 2 runs (13 atoms, 160 k-points): 24 s (4 steps) and 3.5 min (spin-polarised, 5 steps) on 4 vCPUs (Intel Xeon).", "r²SCAN single point (13 atoms, 160 k-points, light settings): 12 s on 4 vCPUs (AMD EPYC).", "r²SCAN single point, 3 runs (13 atoms, 160 k-points, spin-polarised, light settings): 14 to 88 s each on 16 vCPUs (AMD EPYC), summing to 2.0 min.", "r²SCAN single point with band energies (13 atoms, 324 k-points, bands at 101 k-points, spin-polarised): 4 s on one H100 GPU.", "Together these used 1.7 vCPU-hours and 18 s of an H100."]}}